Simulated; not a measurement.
{"formula": "RhSn2", "space_group": "I4/mcm", "property": "relaxed structure and ground state", "method": {"name": "vdW-DF2", "program": "VASP 6.6.1", "in_general": "The crystal is relaxed with density functional theory in VASP, a plane-wave PAW code, using vdW-DF2, a nonlocal van der Waals functional, with spin. DFT starts from a learned potential's guess (PET-MAD or PET-OMat) where that lies near the starting structure, and from the starting structure too where the guess goes far. A few collinear magnetic orders are tried wherever a moment survives, and the relaxation keeps the starting symmetry unless such an order lowers it. All this is at 0 K, for perfectly ordered crystals, without zero-point energy, spin–orbit coupling or a Hubbard U. VASP gives the energies, forces and stresses, and our own optimiser moves the atoms and the cell, with the stress corrected for the finite cutoff."}, "structure": {"cell": {"a": 6.741, "c": 6.028}, "sites": [["Rh", "4a", 0, 0, 0.25], ["Sn", "8h", 0.1636, 0.6636, 0]], "relaxed_in": "vdW-DF2", "starting_structure": "a measured one from the Crystallography Open Database", "before_relaxation": {"space_group": "I4/mcm", "cell": {"a": 6.41, "c": 5.656}, "sites": [["Rh", "4a", 0, 0, 0.25], ["Sn", "8h", 0.1605, 0.6605, 0]]}}, "values": {"volume_Å3_per_atom": 22.82, "density_g_per_cm3": 8.25, "formation_energy_eV_per_atom": -0.151, "band_gap_eV": 0.0, "magnetic_order": "none"}, "measured": ["Measured at an unlisted temperature: a = 6.410 Å and c = 5.656 Å (Havinga et al., Journal of the Less-Common Metals 27, 169, 1972; COD 1523795). The relaxed volume is 17.9% larger. In the measured cell, the relaxed fractional coordinates put every atom within 0.03 Å of its measured place."], "notes_on_the_results": {"notes": ["Relaxed RhSn₂: space group I4/mcm, 6 atoms in the primitive cell, 22.82 Å³ per atom, 8.25 g/cm³", "Neighbours: Rh has 8 Sn at 2.94 Å and 2 Rh at 3.01 Å. Sn has 4 Rh at 2.94 Å and 7 Sn (1 at 3.12, 2 at 3.43 and 4 at 3.57 Å).", "Formation energy: −0.151 eV per atom, from fcc Rh (space group Fm-3m) and grey Sn (space group Fd-3m).", "Magnetism: no moments. No lower state came from starting with parallel spins.", "Band gap (vdW-DF2): none, so it is a metal. The density of states at the Fermi level, averaged over about 0.1 eV, is 0.52 per eV per atom."]}, "run_times": {"this_calculation": ["VASP, vdW-DF2 single point, 4 runs (6 atoms): from 38 s (192 k-points, light settings) to 91 s (32 k-points, spin-polarised, light settings) on 16 vCPUs, summing to 4.5 min.", "The learned potential PET-OMat, finite-difference Hessian to precondition DFT's relaxation (6 atoms): 7 s on 4 vCPUs (Intel Xeon).", "VASP, vdW-DF2 relaxation (6 atoms, 192 k-points, 4 steps): 3.0 min on 16 vCPUs (Intel Xeon).", "VASP, vdW-DF2 single point with band energies (6 atoms, 7×7×7 k-mesh, bands at 84 k-points): 2.0 min on 16 vCPUs (Intel Xeon).", "Together these used 2.5 vCPU-hours."]}}